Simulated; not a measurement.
{"formula": "MnCr2Ti3(PO4)6", "space_group": "P1", "property": "altermagnetism and spin splitting", "method": {"name": "r²SCAN+U (U = 1.7 eV on Mn, 1 eV on Cr and 1.4 eV on Ti)", "program": "dft", "known_error": "Its classing of a given order agreed with a second analysis for all 137 antiferromagnets in our tests, so it is as sure as the calculated order and structure."}, "notes": ["These values belong to the calculated collinear order, which may well not be the real one, and another order would have others.", "The remaining notes are on the crystal's structure and ground state.", "In our tests on oxides, the gap in r²SCAN with a U missed measured ones by 0.5 eV on average, and was about as often too wide as too narrow.", "r²SCAN+U can choose the wrong magnetic order, or give one to a crystal that really has none.", "With a U, an order of the d orbitals can distort a crystal far more than it really does."], "caution": "The crystal's structure or ground state is in some doubt; see the notes after the results.", "structure": {"cell": {"a": 8.457, "b": 8.459, "c": 8.614, "alpha": 91.71, "beta": 118.28, "gamma": 119.05}, "sites": [["Mn", "1a", 0, 0, 0], ["Cr", "1a", 0.2861, 0.3583, 0.6444], ["Cr", "1a", 0.2864, 0.8595, 0.1416], ["Ti", "1a", 0.5815, 0.7167, 0.2905], ["Ti", "1a", 0.5877, 0.2137, 0.7946], ["Ti", "1a", 0.9974, 0.5047, 0.4976], ["P", "1a", 0.0882, 0.4153, 0.1839], ["P", "1a", 0.0877, 0.9046, 0.404], ["P", "1a", 0.4965, 0.807, 0.8962], ["P", "1a", 0.5065, 0.3104, 0.1089], ["P", "1a", 0.7719, 0.5991, 0.677], ["P", "1a", 0.8084, 0.1095, 0.6049], ["O", "1a", 0.1021, 0.7544, 0.4939], ["O", "1a", 0.1192, 0.2598, 0.1625], ["O", "1a", 0.1199, 0.4581, 0.3751], ["O", "1a", 0.1233, 0.8949, 0.2483], ["O", "1a", 0.2615, 0.1037, 0.5615], ["O", "1a", 0.2618, 0.6099, 0.1905], ["O", "1a", 0.3004, 0.6118, 0.7335], ["O", "1a", 0.3478, 0.1213, 0.1111], ["O", "1a", 0.4671, 0.8107, 0.061], ["O", "1a", 0.4732, 0.2871, 0.9157], ["O", "1a", 0.4846, 0.4755, 0.148], ["O", "1a", 0.4941, 0.9767, 0.8334], ["O", "1a", 0.5943, 0.4419, 0.7009], ["O", "1a", 0.6241, 0.9436, 0.4158], ["O", "1a", 0.6538, 0.6587, 0.5159], ["O", "1a", 0.6887, 0.1725, 0.6543], ["O", "1a", 0.6985, 0.8201, 0.9504], ["O", "1a", 0.7381, 0.3733, 0.2589], ["O", "1a", 0.858, 0.5076, 0.6114], ["O", "1a", 0.8617, 0.8629, 0.3336], ["O", "1a", 0.865, 0.3657, 0.0187], ["O", "1a", 0.9399, 0.0612, 0.756], ["O", "1a", 0.9621, 0.7583, 0.8599], ["O", "1a", 0.9678, 0.2687, 0.5645]], "relaxed_in": "r²SCAN+U (U = 1.7 eV on Mn, 1 eV on Cr and 1.4 eV on Ti)", "starting_structure": "a calculated one from the Materials Project"}, "values": {"is_altermagnet": false, "largest_spin_moment_within_a_sphere_μB": 4.13}, "ground_state": {"method": "r²SCAN+U", "program": "dft", "energy_above_hull_meV_per_atom": 54, "magnetic_order": "antiferromagnetic", "kind_of_order_is_decided_in_this_method": false}, "notes_on_the_results": {"notes": ["In the calculated order, spins are opposed in all of the Cr2–Mn pairs at 2.97 Å. An element's sites are numbered as they come in the structure. The real crystal's pattern can be another.", "It isn't an altermagnet, since a translation takes one spin's atoms to the other's, which makes the two spins' bands the same at every k-point. None of the orders that were searched is one.", "The remaining notes are on the crystal's structure and ground state.", "The crystal's relaxation began in space group R3 with 36 atoms in the primitive cell, and didn't keep that symmetry.", "The magnetic order is undecided, since the lowest states are too close to rank with confidence."]}}